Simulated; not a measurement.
{"formula": "SrPd2AsP", "space_group": "I4/mmm", "property": "relaxed structure and formation energy", "method": {"name": "r²SCAN", "program": "dft", "known_error": "On compounds other than oxides and halides in our tests, it missed measured formation enthalpies by 0.06 eV per atom and volumes by 1.6% on average. Its competing phases and elements may have used any of our builds. Put on one zero, their energies agreed within 0.13 meV per atom in nine of ten, but about one magnetic run in fifty ended in another state."}, "notes": ["A learned potential took the relaxation's first steps, and DFT finished it. No distortion of lower symmetry was looked for, except any that an order of spins or orbitals brings, so the crystal may be unstable against one.", "The hull is built from a list of measured and predicted phases of these elements, in the same method. Most of those were relaxed by a learned potential and then loosely by DFT, which in a few left the potential's cell as it was.", "In our tests the cohesive energies of 22 transition metals missed by 0.4 eV per atom on average, and a compound carries its elements' errors in proportion.", "The states at the Fermi level are averaged over about 0.1 eV.", "A label such as Pd1 counts that element's sites, in the structure's order.", "Our list of phases has no other structure of this formula, so none was compared."], "values": {"formation_energy_eV_per_atom": -0.858, "energy_above_hull_meV_per_atom": 22, "cohesive_energy_eV_per_atom": 4.11, "band_gap_eV": 0.0, "states_at_fermi_level_per_eV_per_atom": 0.36, "unenhanced_sommerfeld_coefficient_mJ_per_K2_per_mol_of_atoms": 0.86, "density_g_per_cm3": 7.03, "volume_Å3_per_atom": 19.19, "magnetic_order": "none", "dimensions_of_bonding": 3, "is_polar": false, "nearest_neighbours_Å": {"Pd–P": 2.42, "Pd–As": 2.57, "Sr–P": 3.29}, "neighbours": {"Sr": "4 P at 3.29 Å, 4 As at 3.30 Å and 9 Pd (4 at 3.36, 4 at 3.41 and 1 at 3.49 Å)", "Pd1": "4 As at 2.60 Å, 4 Pd at 3.09 Å and 4 Sr at 3.36 Å", "Pd2": "4 P at 2.42 Å and 1 As at 2.57 Å [distorted PdP₄As square pyramid]", "As": "5 Pd (1 at 2.57 and 4 at 2.60 Å), 1 As at 2.83 Å and 4 Sr at 3.30 Å", "P": "4 Pd at 2.42 Å and 4 Sr at 3.29 Å"}, "lowest_mixture_of_other_formulas": [{"formula": "Sr2Pd3As3", "space_group": "Immm", "share_of_atoms": 0.533, "formation_energy_eV_per_atom": -0.951, "structure_is_by_analogy": true}, {"formula": "Sr2Pd4P3", "space_group": "I-4m2", "share_of_atoms": 0.257, "formation_energy_eV_per_atom": -0.967, "structure_is_by_analogy": true}, {"formula": "PdP2", "space_group": "C2/c", "share_of_atoms": 0.143, "formation_energy_eV_per_atom": -0.497, "structure_is_from": "the Materials Project"}, {"formula": "SrPd4P2", "space_group": "Pnma", "share_of_atoms": 0.067, "formation_energy_eV_per_atom": -0.808, "structure_is_by_analogy": true}], "energy_above_that_mixture_meV_per_atom": 22}, "structure": {"cell": {"a": 4.375, "c": 20.051}, "sites": [["Sr", "4e", 0, 0, 0.1272], ["Pd", "4c", 0, 0.5, 0], ["Pd", "4e", 0, 0, 0.3014], ["As", "4e", 0, 0, 0.4295], ["P", "4d", 0, 0.5, 0.25]], "relaxed_in": "r²SCAN", "before_relaxation": {"source": "a calculated one, made by putting other elements into a structure from the Materials Project or the Crystallography Open Database and relaxing it with the learned potential PET-OMat", "space_group": "I4/mmm", "cell": {"a": 4.396, "c": 20.205}, "sites": [["Sr", "4e", 0, 0, 0.1286], ["Pd", "4c", 0, 0.5, 0], ["Pd", "4e", 0, 0, 0.3012], ["As", "4e", 0, 0, 0.4293], ["P", "4d", 0, 0.5, 0.25]]}}, "notes_on_the_results": {"notes": ["Through its 4 As and 4 P, Sr shares faces with 4 Sr and 5 Pd, edges with 4 Sr and 4 Pd, and corners with 4 Sr and 12 Pd. Through its 4 As, Pd1 shares edges with 4 Sr and 6 Pd, and corners with 8 Sr and 4 Pd (Pd–As–Pd 123°). Through its 1 As and 4 P, Pd2 shares faces with 5 Sr, edges with 4 Pd, and corners with 4 Sr and 8 Pd (Pd–P/As–Pd 123 to 130°).", "The formation energy is relative to fcc Sr (ferromagnetic in r²SCAN, unlike the real metal; the moments lower that metal by about 8 meV per Sr atom), fcc Pd (ferromagnetic in r²SCAN, unlike the real metal; the moments lower that metal by about 10 meV per Pd atom), black As (not its usual form) and black P (measured enthalpies usually start from red P or else from white P, which lies higher).", "No lower state came from starting with parallel spins."]}, "run_times": {"relaxation_and_ground_state": ["The learned potential PET-MAD, first guess at the structure, which DFT may not use (10 atoms): 9 s on 4 vCPUs (AMD EPYC).", "r²SCAN single point, 5 runs (10 atoms): from 10 s (243 k-points, light settings) to 17 s (512 k-points) on 4 vCPUs (AMD EPYC), summing to 70 s.", "r²SCAN relaxation (10 atoms, 243 k-points, 5 steps): 10 s on 16 vCPUs (AMD EPYC).", "r²SCAN single point with band energies (10 atoms, 243 k-points, bands at 127 k-points): 11 s on 16 vCPUs (AMD EPYC).", "Together these used 11 vCPU-minutes."]}}